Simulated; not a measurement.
{"formula": "TmNi2B2C", "space_group": "I4/mmm", "property": "relaxed structure and ground state", "method": {"name": "PBE+D3", "program": "our DFT code", "in_general": "The crystal is relaxed with density functional theory in our DFT code, a plane-wave PAW code, using PBE+D3, with spin. That is PBE, a GGA functional, with the D3(BJ) correction for dispersion forces. DFT starts from a learned potential's guess (PET-MAD or PET-OMat) where that lies near the starting structure, and from the starting structure too where the guess goes far. A few collinear magnetic orders are tried wherever a moment survives, and the relaxation keeps the starting symmetry unless such an order lowers it. All this is at 0 K, for perfectly ordered crystals, without zero-point energy, spin–orbit coupling or a Hubbard U.", "caveats": ["Holding 4f in the core can leave false steps in formation energy against La and Lu, which keep it in the valence. We haven't measured them in PBE+D3. A frozen 4f shell overstates the lanthanides' contraction. In our r²SCAN tests against measured cells, insulators' volumes were typically 2% too large with Pr or Nd and 1 to 2% too small with Dy to Tm, against 0.5% too large with Y, La or Lu.", "Our PAW files hold the 4f electrons of Tm in the core, as those of a trivalent ion, so its 4f moments and levels are left out unless a method treats that shell by name."]}, "notes": ["Tm is calculated as trivalent, with its 4f electrons held in the core, so their moment and levels are left out. Its PAW file is pslibrary's, regenerated by Quantum ESPRESSO 7.5's atomic code with an added f projector that was set by agreement with VASP.", "Holding 4f in the core can leave false steps in formation energy against La and Lu, which keep it in the valence. We haven't measured them in PBE+D3. A frozen 4f shell overstates the lanthanides' contraction. In our r²SCAN tests against measured cells, insulators' volumes were typically 2% too large with Pr or Nd and 1 to 2% too small with Dy to Tm, against 0.5% too large with Y, La or Lu."], "values": {"volume_Å3_per_atom": 10.41, "density_g_per_cm3": 8.5, "formation_energy_eV_per_atom": -0.545, "band_gap_eV": 0.0, "magnetic_order_without_4f_moments": "none"}, "structure": {"cell": {"a": 3.463, "c": 10.419}, "sites": [["Tm", "2a", 0, 0, 0], ["Ni", "4d", 0, 0.5, 0.25], ["B", "4e", 0, 0, 0.3576], ["C", "2b", 0, 0, 0.5]], "relaxed_in": "PBE+D3", "starting_structure": "a calculated one from the Materials Project", "before_relaxation": {"space_group": "I4/mmm", "cell": {"a": 3.493, "c": 10.482}, "sites": [["Tm", "2a", 0, 0, 0], ["Ni", "4d", 0, 0.5, 0.25], ["B", "4e", 0, 0, 0.358], ["C", "2b", 0, 0, 0.5]]}}, "notes_on_the_results": {"notes": ["Relaxed TmNi₂B₂C: space group I4/mmm, 6 atoms in the primitive cell, 10.41 Å³ per atom, 8.50 g/cm³", "Neighbours: Tm has 4 C at 2.45 Å, 8 B at 2.86 Å, 8 Ni at 3.13 Å and 4 Tm at 3.46 Å. Ni has 4 B at 2.06 Å, 4 Ni at 2.45 Å and 4 Tm at 3.13 Å [NiB₄ tetrahedron, angles 107 to 114°]. B has 1 C at 1.48 Å and 4 Ni at 2.06 Å. C has 2 B at 1.48 Å (180° apart) and 4 Tm at 2.45 Å.", "Formation energy: −0.545 eV per atom, from hcp Tm (space group P6_3/mmc), ferromagnetic fcc Ni (space group Fm-3m), α-rhombohedral B (space group R-3m) and graphite (space group P6_3/mmc).", "Magnetism: no moments. No lower state came from starting with parallel or opposed spins. Tm's 4f moment is left out, since its 4f electrons are held in the core.", "Band gap (PBE+D3): none, so it is a metal. The density of states at the Fermi level, averaged over about 0.1 eV, is 0.56 per eV per atom."]}, "run_times": {"this_calculation": ["Our DFT code, PBE+D3 single point, 11 runs: from 4 s (6 atoms, 512 k-points, light settings) to 20 s (6 atoms, 512 k-points, spin-polarised, light settings) on 4 vCPUs, summing to 1.7 min.", "Our DFT code, PBE+D3 relaxation (6 atoms, 576 k-points, 6 steps): 24 s on 4 vCPUs (Intel Xeon).", "Our DFT code, PBE+D3 single point with band energies (6 atoms, 800 k-points, bands at 278 k-points): 12 s on 4 vCPUs (Intel Xeon).", "s-dftd3, D3 dispersion energies at several volumes (6 atoms): 1 s on 4 vCPUs (AMD EPYC).", "Together these used 9.3 vCPU-minutes."]}}